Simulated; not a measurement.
{"property": "XPS core-level shifts at a defect", "host": "germanium", "formula": "Ge", "space_group": "Fd-3m", "defect": "Bi on a site of Ge next to In on a site of Ge", "symbol": "Bi_Ge–In_Ge(0)", "charge": 0, "series": ["Core-level shifts of In in germanium", "Core-level shifts of Bi in germanium", "Core-level shifts of the host's atoms around a guest on a site of Ge next to In on a site of Ge in germanium"], "method": "Every value is calculated by DFT, and not measured, in the plane-wave PAW program VASP 6.6.1. The cell has 216 sites, on the measured lattice (at 298 K, doi:10.1107/S0021889875010965), with one mean-value k-point, a cutoff of 410 eV, a finer grid for the density than usual and the PAW files Bi_d, Ge_GW and In_d. The Ge that gets a hole has Ge_d_GW instead, whose d shell is in the valence, both with the hole and without, but not in the relaxation or the table of atoms. The start is the lowest state of this charge in an earlier search of many sites, shapes and spins, in r²SCAN and HSE06. Its relaxation is in the meta-GGA r²SCAN, as a closed shell. That state's bonds, charges and core levels are used to choose at most three atoms, within 5.5 Å of the defect. On that structure, r²SCAN, the screened hybrid HSE06 and the GGA PBEsol give each one's binding energy as the difference of two total energies (ΔSCF), without and with a whole core hole. Its electron leaves the cell, the valence electrons relax, and the atoms and the other core electrons are held. The hole has no spin, and there is no spin–orbit coupling. Such an energy holds a constant of the PAW file, so only its shift is given, from a reference in the same supercell. Our own code aligns each cell with the perfect one by its far atoms' core levels, and takes out the potential of a charged defect's images, as Kumagai and Oba's point charges (Phys. Rev. B 89, 195205) in the crystal's calculated static permittivity. Bader charges are from critic2, with the smooth valence density summed in the whole density's basins, so they can differ from all-electron ones. The warm-ups start from neutral atoms' density, which in a charged cell draws a harmless warning from VASP's mixer (BRMIX).", "definitions": "A positive shift is to a higher binding energy. It's that between two peaks of one sample, with one Fermi level, in the limit of few defects. A defect that moves the Fermi level also moves all the peaks together, which isn't counted. A charged defect's own potential is counted, with no screening by free carriers or by a nearby defect of the other sign. The initial-state part is from the Kohn–Sham core level in the ground state, and the screening part is the rest, which is negative where the electrons screen the hole better than at the reference. The final state is the one that an SCF with a closed shell reached, and there are no satellites, widths or intensities. Few atoms lie beside a dilute defect, so a shift doesn't show that its peak could be seen. A small v is a vacancy.", "lab_check": "This method missed its lab check, whose mark was a mean miss of 25%. On 36 shifts of a host's atom with one or two known bonds changed, r²SCAN's mean miss was 0.63 eV, or 56% of the measured shifts' mean size (59% in HSE06 and 52% in PBEsol). Of the 34 that were measured at 0.3 eV or more, it gave 33 the right sign and 1 almost no shift, but it gave the smaller shift of Si–H in silicon the wrong sign. All are lines of O, C, Si, Ge or As, so no metal's line was checked, and none was measured at a lone defect in a bulk crystal. They are of the same bond at a surface, at an interface or in a film, where its strain, screening and charge differ. Our shift was too large in 13 of the 14 where our defect was charged (mostly O–H), and too small in 15 of the 22 where it was neutral. On 6 shifts between two forms of a guest, mostly in heavily doped or implanted samples, r²SCAN's mean miss was 2.55 eV (89%), with every sign right. Most of that miss is from two shifts in SiO₂ between forms of opposite charge, which it made about 2.5 times too large.", "known_error": "In our tests in r²SCAN, a cell about twice as large moved 35 shifts at 16 charged defects by a mean 0.02 eV (1.5% of their mean size) and at most 0.08, and 12 shifts at 6 neutral ones by a mean 0.04 eV (6%) and at most 0.15, at a deep defect in silicon. A cutoff of 600 eV with harder PAW files for the light elements moved 20 shifts by a mean 0.01 eV (0.7%). Like atoms' core levels in the perfect cells differ by up to 0.04 eV, and mostly by under 0.01, so a shift of under 0.1 eV means little. Searching 61 defects again, with three times the random moves, found a lower state at 7 of their 183 stable charges (4%).", "notes": ["With one k-point, atoms that should be alike beside a deep defect in silicon can differ in their places and shifts, and the most shifted of them is the one given. This host's narrow gap probably gives it the same error.", "Bi's PAW file holds its 5s and 5p shells frozen. It wasn't tested, but in our tests on gas molecules such files made W's and Pt's 4f shifts 31 and 4% larger than all-electron ΔSCF's in PySCF."], "lines": [{"line": "In 3d", "atom": "In1", "which": "the defect's own In", "neighbours_in_r²SCAN": "3 Ge at 2.53 to 2.54 Å and 1 Bi at 2.81 Å", "Bader_charge_in_r²SCAN_e": 0.37, "against": "the line of In_Ge(-1) in the same crystal", "shift_eV": {"r²SCAN": 0.46, "HSE06": 0.47, "PBEsol": 0.41}, "agreement_between_methods": "The three methods agree on the sign. They span 0.06 eV, or 13% of their mean size.", "parts_in_r²SCAN_eV": {"initial_state": 0.47, "screening": -0.01}, "alignment_and_images_included_in_r²SCAN_eV": 0.19, "reference_sites_in_r²SCAN": [{"neighbours": "4 Ge at 2.55 to 2.56 Å", "Bader_charge_e": 0.38}]}, {"line": "Bi 4f", "atom": "Bi2", "which": "the defect's own Bi", "neighbours_in_r²SCAN": "3 Ge at 2.67 Å and 1 In at 2.81 Å", "Bader_charge_in_r²SCAN_e": -0.06, "against": "the line of Bi_Ge(+1) in the same crystal", "shift_eV": {"r²SCAN": -0.52, "HSE06": -0.52, "PBEsol": -0.47}, "agreement_between_methods": "The three methods agree on the sign. They span 0.05 eV, or 10% of their mean size.", "parts_in_r²SCAN_eV": {"initial_state": -0.54, "screening": 0.02}, "alignment_and_images_included_in_r²SCAN_eV": -0.12, "reference_sites_in_r²SCAN": [{"neighbours": "4 Ge at 2.68 to 2.69 Å", "Bader_charge_e": 0.04}]}, {"line": "Ge 2p", "atom": "Ge3", "which": "the Ge whose bonds the defect changes most, or one of several such, which is on or near a site of its own, 2.5 Å from the nearest part of the defect", "neighbours_in_r²SCAN": "3 Ge at 2.42 to 2.43 Å and 1 In at 2.53 Å", "Bader_charge_in_r²SCAN_e": -0.13, "against": "the line of Ge in the perfect crystal", "shift_eV": {"r²SCAN": -0.37, "HSE06": -0.38, "PBEsol": -0.32}, "agreement_between_methods": "The three methods agree on the sign. They span 0.06 eV, or 17% of their mean size.", "parts_in_r²SCAN_eV": {"initial_state": -0.33, "screening": -0.04}, "alignment_and_images_included_in_r²SCAN_eV": 0.07, "reference_sites_in_r²SCAN": [{"neighbours": "4 Ge at 2.45 Å", "Bader_charge_e": 0.0}]}], "structure_in_r²SCAN": {"shape": "One In lies 0.35 Å from a 4-fold site of Ge, with 3 Ge at 2.53 to 2.54 Å and 1 Bi at 2.81 Å. One Bi lies on a 4-fold site of Ge, with 3 Ge at 2.67 Å and 1 In at 2.81 Å. Those two atoms are 2.81 Å apart.", "largest_force_eV_per_Å": 0.02, "triplet_above_the_closed_shell_at_this_structure_and_k_point_eV": 0.66, "references": {"Bi_Ge(+1)": "One Bi lies on a 4-fold site of Ge, with 4 Ge at 2.68 to 2.69 Å.", "In_Ge(-1)": "One In lies on a 4-fold site of Ge, with 4 Ge at 2.55 to 2.56 Å."}, "primitive_cell_Å": ["0.0000 2.8289 -2.8289", "-2.8285 -2.8288 0.0000", "0.0000 2.8289 2.8289"], "supercell_matrix": [[3, 6, 3], [3, 0, 3], [3, 0, -3]], "nearest_image_Å": 17}, "run_times": ["r²SCAN relaxation in VASP, with core levels and a triplet's single point, 3 runs (216 atoms): 946 to 1,741 s each on 16 vCPUs (AMD EPYC).", "r²SCAN relaxation of the perfect cell in VASP, with core levels (216 atoms): 403 s on 16 vCPUs (AMD EPYC).", "r²SCAN single point in VASP, and its Bader charges in critic2, 4 runs (216 atoms): 897 to 1,464 s each on 16 vCPUs (AMD EPYC, Intel Xeon).", "r²SCAN single points without a core hole and with each, in VASP, from a semilocal warm-up, 5 runs (216 atoms): 749 to 2,137 s each on 16 vCPUs (AMD EPYC, Intel Xeon).", "HSE06 single point without a core hole, in VASP, from a semilocal warm-up, 6 runs (216 atoms): 1,335 to 2,236 s each on 16 vCPUs (AMD EPYC, Intel Xeon).", "HSE06 single point with a core hole, in VASP, from a semilocal warm-up, 6 runs (216 atoms): 1,995 to 3,634 s each on 16 vCPUs (AMD EPYC, Intel Xeon).", "PBEsol single points without a core hole and with each, in VASP, from a semilocal warm-up, 5 runs (216 atoms): 379 to 1,127 s each on 16 vCPUs (AMD EPYC).", "PBEsol single point without a core hole, in VASP, from a semilocal warm-up (216 atoms): 180 s on 16 vCPUs (AMD EPYC)."]}